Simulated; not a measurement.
{"step": "AlH2* → AlH* + H*", "face": "Al₃Ti(110)", "about": "Part of a network of reactions for the thermal atomic layer deposition of Al3Ti on itself. The slab was cut from the crystal at rev-vdW-DF2's lattice (a = 3.833, c = 8.610 Å), and is 8.1 Å thick, with its lowest 57% of atoms held and Al outermost. In rev-vdW-DF2 it had the lowest surface energy of 23 endings of 9 low-index faces that aren't polar, each in its smallest cell, at chemical potentials midway between those of the film's equilibria with its two neighbouring solids. In rev-vdW-DF2's tests of this slab with Cl, CO and an adatom, a finer k-mesh than the energies' moved an energy of adsorption by up to 0.03 eV (1.9%), a wider cell (where the site was the same) by 0.007 eV (0.5%), and more held layers by 0.07 eV (4.5%), where the percentages are of those energies' mean size.", "method": "Plane-wave PAW DFT in our DFT code. rev-vdW-DF2 made the structures and vibrations, from starts that learned potentials proposed, and r²SCAN+rVV10, optB88-vdW and RPBE are single points on those structures. optB88-vdW is close kin to rev-vdW-DF2, so their agreement shows little, and RPBE has no dispersion, so it binds large fragments too weakly. A star marks what is adsorbed. Each fragment is alone in its cell on a clean face, where a film that grows is crowded and rough. Energies are electronic, with no zero-point energy unless they say so. The slab is Al66Ti18, with its lowest 48 atoms held, in a cell of 1.40 nm² by 25 Å, with a dipole correction. Its k-mesh is 2×2 shifted for structures and 3×3 shifted for energies, which are extrapolated from a Gaussian smearing of 0.2 eV. Each energy had a search for lower electronic states. rev-vdW-DF2's also tested for a magnet, and the other methods have spin only where it found one. Wavenumbers are with the slab held still, so by the reduced mass the stretch of a bond to one of its atoms is too low, by up to about half where that atom is much the lighter. Reactants and products are each at their lowest found, and apart, from runs that aren't among those timed here. Atoms count as bonded within 1.22 times the sum of their covalent radii plus 0.1 Å, and hollows of different stacking aren't told apart.", "search": "The learned potential PET-MAD began 18 scans and 40 guesses with the bonds half made, and refined the lowest, which it also tried at 24 other places. Another learned potential climbed from 32 copies of the lowest tops. DFT tried 4 of the lowest paths, and a lower one may exist. Moves between sites and conformers are taken to be faster than the step. One calculator jumped between all these structures, which is the likely cause of any warning on its trajectory's energy.", "known_errors": ["Against 15 barriers of small molecules on Ru, Rh, Ir and NiAl, derived from measurements (three are those of functionals that match molecular beams, one of them RPBE), the mean absolute error was 0.41 eV (46% of the mean size) in rev-vdW-DF2, 0.50 (55%) in r²SCAN+rVV10, 0.35 (39%) in optB88-vdW and 0.16 (18%) in RPBE. On average rev-vdW-DF2 put the 7 from the gas 0.56 eV (77%) too low, the 5 splittings on the surface 0.29 eV (31%) too low and the 3 recombinations 0.28 eV (22%) too high. In rev-vdW-DF2, 29 differences between them of over 0.2 eV (0.87 on average) were 58% off, and 86% had the right sign. So rev-vdW-DF2 missed our pass mark (0.2 eV and 25%, with differences under 50% off and 85% right in sign). RPBE met it. Trends between faces are barely tested. No measured case had a halogen, a precursor or a large ligand, or was on Mo or a silicide.", "In all 26 whole reactions that were checked against tabulated enthalpies (of metal halides, carbonyls and RuO₄), all four methods put the way from the gaseous precursor to the film too far uphill, by a mean 1.6 to 1.9 eV a molecule (47% to 57% of the mean size). Their spread doesn't show this error, and how it's shared among the steps is unknown.", "A random 162 steps were searched again on PET-MAD alone, about three times as hard and from another seed. In rev-vdW-DF2 its top was over 0.1 eV lower (about 14% of a typical barrier) in 24, and that much higher in 11. Only 10 of the lower ones were converged saddles that lead to the products, and those were at most 0.5 eV lower.", "As a test of the program alone, VASP made r²SCAN+rVV10 single points on the same structures for 1099 steps of smaller fragments without spin. Its barriers differed from our DFT code's by a mean 0.004 eV (0.6% of their mean size), and by at most 0.03."], "outcome": "The top is a saddle that was converged on DFT's forces, with a negative curvature along its mode. DFT relaxations from its two sides gave the structures before and after it. Those could stop at 0.05 eV/Å, so either may be a shelf and no true minimum.", "top_above_the_reactants_eV": {"rev-vdW-DF2": 0.3, "r²SCAN+rVV10": 0.34, "optB88-vdW": 0.35, "RPBE": 0.4, "range": "0.10 eV, 29% of their mean size (0.05 eV without RPBE)"}, "reaction_energy_eV": {"rev-vdW-DF2": 0.04, "r²SCAN+rVV10": 0.04, "optB88-vdW": 0.08, "RPBE": 0.12, "range": "0.08 eV, of values near zero (0.04 eV without RPBE)", "signs": "agree"}, "rates": {"about": "By transition-state theory, at kT/h over the highest in free energy of the top and the two sides, with no tunnelling, diffusion or count of equivalent paths. Where two fragments meet, a constant is per site, and is to be multiplied by both coverages. The adsorbate's atoms vibrate harmonically on a rigid slab, with imaginary modes and those under 50 cm⁻¹ raised to that, which understates the entropy of what is loosely bound.", "°C": [200, 300, 400], "forward": {"rev-vdW-DF2_zero_point_change_to_the_top_eV": -0.07, "rev-vdW-DF2_prefactor_over_the_top_at_300_°C_per_s": "1.5e+13", "log10_rate_constant_per_s": {"rev-vdW-DF2": [10.6, 11.1, 11.5], "r²SCAN+rVV10": [10.2, 10.8, 11.2], "optB88-vdW": [10.0, 10.6, 11.1], "RPBE": [9.6, 10.2, 10.7], "range": [1.0, 0.9, 0.8], "range_without_RPBE": [0.6, 0.5, 0.4]}}, "backward": {"rev-vdW-DF2_zero_point_change_to_the_top_eV": -0.05, "rev-vdW-DF2_prefactor_over_the_top_at_300_°C_per_s": "9.1e+12", "log10_rate_constant_per_s": {"rev-vdW-DF2": [10.6, 11.1, 11.4], "r²SCAN+rVV10": [10.3, 10.8, 11.2], "optB88-vdW": [10.5, 11.0, 11.3], "RPBE": [10.5, 11.0, 11.3], "range": [0.3, 0.3, 0.2], "range_without_RPBE": [0.3, 0.3, 0.2]}}}, "in_rev-vdW-DF2": {"apart": {"AlH2*": "Al to 3 Al and 1 Ti; H to 1 Al", "AlH*": "Al to 4 Al and 1 Ti", "H*": "H to 2 Al and 1 Ti"}, "along_the_path": {"before": {"eV_against_the_top_on_the_structures_mesh": -0.09, "parting_Al1–H3_Å": 1.81, "bonded": "Al to 3 Al and 1 Ti; H to 1 Ti"}, "top": {"eV_against_the_top_on_the_structures_mesh": 0.0, "parting_Al1–H3_Å": 2.36, "bonded": "Al to 3 Al and 1 Ti; H to 1 Al and 1 Ti"}, "after": {"eV_against_the_top_on_the_structures_mesh": -0.18, "parting_Al1–H3_Å": 4.13, "bonded": "Al to 5 Al; H to 2 Al and 1 Ti"}}, "at_the_top": {"bonds_to_the_slab_Å": {"Al1–Ti(s)": [2.64], "Al1–Al(s)": [2.65, 2.66, 2.87], "H3–Ti(s)": [1.87], "H3–Al(s)": [1.92]}, "own_bonds_Å": {"Al1–H2": 1.59}, "bader_charge_e": -0.88, "bader_charges_e": {"Al1": 0.55, "H2": -0.68, "H3": -0.75}, "work_function_eV": {"clean": 4.3, "with_it": 4.32}, "d_band_centre_of_the_bonded_atoms_when_clean_eV": 1.23, "largest_move_of_a_slab_atom_Å": 0.24, "wavenumbers_cm-1": "396i 78 203 254 351 378 625 1231 1839", "structure_Å": "Al1 0.00 0.00 1.19; H2 -0.29 0.01 2.76; H3 2.18 0.37 0.36; Ti(s) 1.17 -0.01 -1.18; Al(s) -1.60 -0.02 -1.20; Al(s) -0.23 -2.34 -0.02; Al(s) -0.28 2.36 -0.01; Al(s) 2.50 2.22 -0.03"}}, "run_times": ["a search for a fragment's poses with the learned potential PET-MAD (87 atoms): 103 s on 16 vCPUs (AMD EPYC).", "a search for a step's saddles with the learned potential PET-MAD (87 atoms): 830 s on 16 vCPUs (AMD EPYC).", "rev-vdW-DF2 search for a saddle and its ends in our DFT code, with the learned potential PET-MAD choosing the steps, 2 runs (87 atoms): 299 to 1,057 s each on 16 vCPUs (Intel Xeon).", "rev-vdW-DF2 relaxation of a slab in our DFT code (84 atoms): 22 s on 16 vCPUs (AMD EPYC).", "rev-vdW-DF2 single point on a slab in our DFT code, with a search for lower electronic states, 3 runs (84 to 87 atoms): 16 to 228 s each on 16 vCPUs (AMD EPYC).", "r²SCAN+rVV10 single point on a slab in our DFT code, with a search for lower electronic states, 2 runs (84 to 87 atoms): 87 to 117 s each on 16 vCPUs (AMD EPYC).", "optB88-vdW single point on a slab in our DFT code, with a search for lower electronic states, 2 runs (84 to 87 atoms): 23 to 138 s each on 16 vCPUs (AMD EPYC, Intel Xeon).", "RPBE single point on a slab in our DFT code, with a search for lower electronic states, 2 runs (84 to 87 atoms): 21 to 22 s each on 16 vCPUs (AMD EPYC).", "searches for saddles and their ends with a learned potential, and not DFT (87 atoms): 15 s on one shared H100.", "rev-vdW-DF2 force constants of an adsorbate by finite differences in our DFT code (87 atoms): 197 s on 16 vCPUs (AMD EPYC)."]}